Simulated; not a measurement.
{"formula": "ScMgTl2", "space_group": "P4/mmm", "property": "optical response and colour of a metal", "method": {"name": "r²SCAN", "program": "dft", "known_error": "In our tests on 21 metals, its reflectance near 633 nm missed the measured one by 4 percentage points in the median, but by 19 to 28 in copper, TiN and AuAl₂, and in an earlier test by 38 in VN."}, "notes": ["The spectrum is that of independent particles, without local fields or spin–orbit coupling. The free electrons' damping isn't calculated, but taken as 0.1 eV. The transitions between bands are smeared by 0.1 eV, and their lifetimes, which would smooth peaks and dips, are left out.", "A reflectance is a flat surface's at normal incidence, and the colour is that of its mirror reflection in daylight. They and ε are means over polarisations. The film is free-standing and has that mean ε, and the sunlight is AM1.5G. The sphere is far smaller than the wavelength, and a value for a range is a mean over photon energy.", "The lowest plasmon is taken as the first energy at which ε₁ rises through zero with an ε₂ under 2, or under 5 if that zero is sharp. The strongest peak of energy loss can lie far higher. Over 8 eV ε₁ often grazes zero, so the plasmon can be many eV wide, and another zero could have counted. Its energy hasn't been tested against measurement."], "values": {"unscreened_plasma_energy_of_free_electrons_eV": 5.23, "least_unscreened_plasma_energy_over_polarisations_eV": 5.17, "polarisation_of_plasmon_and_onset": "none, as they are those of the mean ε", "lowest_plasmon_eV": 11.29, "interband_onset_eV": null, "reflectance_percent": {"450 nm": 57, "550 nm": 66, "633 nm": 68, "650 nm": 69}, "permittivity_at_633_nm": {"ε1": -14, "ε2": 23}, "interband_ε2": {"0.5 eV": 33, "0.75 eV": 37, "1 eV": 56, "1.25 eV": 55, "1.5 eV": 38, "2 eV": 22, "3 eV": 12, "5 eV": 6.3}, "plasmonic_quality_−ε1/ε2_at_633_nm": 0.6, "colour_CIELAB": {"L*": 85, "a*": 0, "b*": 7, "C*": 7}, "sunlight_absorbed_by_an_opaque_piece_percent": 33, "daylight_through_a_10_nm_film_percent": 22, "width_of_hyperbolic_range_eV": 0.0, "absorption_of_a_small_sphere_in_water_um2_per_um3": {"400 to 700 nm": 16, "700 to 1350 nm": 3.2}, "mean_interband_ε2_from_800_to_2500_nm": 46}, "structure": {"cell": {"a": 4.622, "c": 4.268}, "sites": [["Sc", "1a", 0, 0, 0], ["Mg", "1c", 0.5, 0.5, 0], ["Tl", "2e", 0, 0.5, 0.5]], "relaxed_in": "r²SCAN", "starting_structure": "a calculated one from the Alexandria database"}, "ground_state": {"method": "r²SCAN", "program": "dft", "energy_above_hull_meV_per_atom": 0, "magnetic_order": "none"}, "notes_on_the_results": {"notes": ["The free electrons' plasma energy is 5.23 eV (5.3 across c and 5.2 along c). The mean ε₁ first rises through zero at 0.75 eV, but with an ε₂ of 43 that is too damped to count as a plasmon. The lowest zero that is sharp, or has little loss, is the plasmon at 11.29 eV.", "Up to 8 eV, the mean ε₂ of the transitions between bands has a local peak of 62 at 1.1 eV. It is already over 1 at 0.3 eV, the lowest energy that is looked at, so no onset is given. A clear window, in which it stays under 1 just above the plasmon, is looked for only where the plasmon lies under 5 eV.", "At 633 nm, depending on the polarisation, it reflects 72% across c and 62% along c, a contrast of 10 points.", "The absorption of a small sphere of it in water has no strong, clear peak between 0.5 and 5 eV, but rises to 80 μm² per μm³ by 5 eV. The sphere's plasmon needs ε₁ near −3.5 and a small ε₂.", "From 2.83 eV to 3.60 eV, ε₁ is negative for one polarisation and positive for another, and that is the widest of several such stretches. But to count as hyperbolic it has to be larger in size than ε₂ in both, and no such range is 0.05 eV wide. Within that stretch it comes nearest at 3.24 eV, where ε is −6.6 + 11i across c and 5.8 + 12i along c."]}, "run_times": {"this_property": ["r²SCAN single point with independent-particle optics (4 atoms, 640 k-points, 320-point k-mesh for the optics, 57 bands, k·p interpolation between the k-points): 21 s on 4 vCPUs (Intel Xeon)."]}}